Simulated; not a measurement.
{"formula": "BaNb2O6", "space_group": "Pbam", "property": "Seebeck coefficient against doping and temperature", "of": {"carriers": "electrons"}, "method": {"name": "Boltzmann equation at a constant relaxation time, on HSE06's bands with spin–orbit coupling, as our own script fitted them to its levels and r²SCAN's", "program": "The DFT code and BoltzTraP2 26.3.1", "known_error": "In our only tests with gaps over 1 eV in r²SCAN, on three oxides and TiCoSb, whose gaps reach 2.2 eV, it fell short of all 14 measured coefficients, typically by a third. Our checks add no k-points between the lines that a note describes, so a value can occasionally be off by several times what they show, above all where many bands cross near an edge, as in a supercell."}, "notes": ["Each mass is that of one parabolic band with as many electrons and the same conductivity or Seebeck coefficient.", "The values without an axis are for grains of all orientations side by side.", "While one sign of carrier conducts, the coefficient depends on how the relaxation time changes with energy, and not on its length. The second set of values has scattering in proportion to the density of states, which in doped crystals missed measurements by more, nearly always falling short, and sometimes had the wrong sign.", "Doping only moves the Fermi level in the static crystal's bands, which is crude at 10²¹ per cm³. Phonon drag and polarons are left out, and whether the crystal can be so doped or so heated isn't calculated.", "The remaining notes are on the crystal's structure and ground state.", "A measured crystal that otherwise matches it is reported with a distortion to a lower symmetry, which the calculated one lacks.", "In a wide-gap oxide of Ti, V, Nb, Ta, Mo or W, the gap in r²SCAN is typically 0 to 15% below the measured edge of absorption, by our tests."], "caution": "Some of these results are doubtful; see the notes after them.", "values": {"net_doping_per_cm3": [1e+18, 1e+19, 1e+20, 1e+21], "seebeck_coefficient_microvolt_per_K": {"300 K": [-562, -366, -185, -74], "600 K": [-681, -483, -291, -134], "900 K": [-748, -550, -354, -176]}, "seebeck_coefficient_with_scattering_by_density_of_states_microvolt_per_K": {"300 K": [-494, -298, -117, -20], "600 K": [-599, -401, -210, -84], "900 K": [-675, -477, -284, -132]}, "seebeck_coefficient_by_axis_microvolt_per_K": {"a": {"300 K": [-537, -340, -155, -59], "600 K": [-643, -445, -254, -107], "900 K": [-712, -514, -319, -150]}, "b": {"300 K": [-577, -380, -202, null], "600 K": [null, null, null, null], "900 K": [null, null, null, null]}, "c": {"300 K": [-563, -367, -185, -74], "600 K": [-683, -485, -293, -138], "900 K": [-752, -554, -358, -181]}}, "conductivity_over_relaxation_time_1e18_per_ohm_m_s": {"300 K": [0.024, 0.24, 2.2, 16], "600 K": [0.018, 0.18, 1.8, 15], "900 K": [0.016, 0.16, 1.6, 14]}, "conductivity_over_relaxation_time_by_axis_1e18_per_ohm_m_s": {"a": {"300 K": [0.0068, 0.067, 0.58, 2.6], "600 K": [0.004, 0.04, 0.37, 2.4], "900 K": [0.0029, 0.029, 0.28, 2.1]}, "b": {"300 K": [0.0091, 0.09, 0.88, null], "600 K": [null, null, null, null], "900 K": [null, null, null, null]}, "c": {"300 K": [0.056, 0.55, 5.2, 36], "600 K": [0.043, 0.43, 4.2, 35], "900 K": [0.038, 0.38, 3.7, 34]}}, "fermi_level_above_the_conduction_band_bottom_eV": {"300 K": [-0.1, -0.04, 0.03, 0.15], "600 K": [-0.28, -0.16, -0.03, 0.13], "900 K": [-0.48, -0.3, -0.11, 0.1]}, "conductivity_mass_in_electron_masses": {"300 K": [1.2, 1.2, 1.3, 1.8], "600 K": [1.5, 1.5, 1.6, 1.9], "900 K": [1.8, 1.8, 1.8, 2.0]}, "seebeck_mass_in_electron_masses": {"300 K": [1.7, 1.7, 1.8, 2.5], "600 K": [2.1, 2.1, 2.2, 2.6], "900 K": [2.4, 2.4, 2.4, 2.6]}, "highest_power_factor_over_relaxation_time_1e10_W_per_m_K2_s": {"300 K": null, "600 K": 26, "900 K": 43}, "doping_at_that_power_factor_per_cm3": {"300 K": null, "600 K": 1e+21, "900 K": 1e+21}, "seebeck_coefficient_at_that_power_factor_microvolt_per_K": {"300 K": null, "600 K": -134, "900 K": -176}, "gap_of_these_bands_eV": 4.08}, "structure": {"cell": {"a": 6.13, "b": 10.47, "c": 3.897}, "sites": [["Ba", "2a", 0, 0, 0], ["Nb", "4h", 0.0447, 0.3483, 0.5], ["O", "4g", 0.0925, 0.3483, 0], ["O", "4h", 0.1136, 0.8048, 0.5], ["O", "4h", 0.1955, 0.5397, 0.5]], "relaxed_in": "r²SCAN", "starting_structure": "a measured one from the Crystallography Open Database"}, "ground_state": {"method": "r²SCAN", "program": "dft", "energy_above_hull_meV_per_atom": 0, "magnetic_order": "none"}, "notes_on_the_results": {"notes": ["The bands are r²SCAN's, corrected by a fit to HSE06's own levels at 39 k-points. Near the edges the fit misses a point that is left out of it by about 3 meV, on average.", "The bands have a gap of 4.08 eV, against a gap of 3.09 eV in r²SCAN with spin–orbit coupling.", "Within 0.3 eV of their bottom, the conduction bands have minima at Γ (one valley) and at the zone-boundary point k = (0.5, 0, 0) (one valley, 0.13 eV higher). Here k is in the reciprocal axes of the conventional cell. Valleys with a barrier of under 15 meV between them count as one. Where two bands cross, the interpolation can make the crossing look like a valley.", "The sums count the calculated bands' states within 1.2 eV of the band edges, with BoltzTraP2's limit on the Fermi function's argument (fd._FD_XMAX) set to 60. For the second set, our script finds the mean squared velocity at each energy in bins of 0.005 meV, on up to eight randomly shifted k-meshes.", "BoltzTraP2 interpolated the bands from 607 k-points that symmetry leaves distinct, and misses further points near the edges by about 1 meV. The crystal's lattice planes lie up to 10.5 Å apart, so each k-point near a band edge was put on a line of 12 across the zone, at right angles to those planes. As a check, the sums were repeated with lines of half as many, and with a Fourier series that is smoother from one line to the next, each time with other random shifts. That changes the given tables of Seebeck coefficients and conductivities by 5% or less, with a coefficient's size taken as at least 86 μV/K and at most 500. Any that it changes by over 5%, or doesn't give, is null, as is an axis's coefficient wherever its conductivity is. So is any mass or power factor that rests on one, or itself changes by over 10%, or whose best doping isn't settled.", "The highest power factor is sought among the dopings of 10¹⁷ to 10²¹ per cm³ that give the coefficient the carriers' own sign, and leave the Fermi level within 0.5 eV of the gap. At 600 and 900 K it is still rising at one of those limits.", "The remaining notes are on the crystal's structure and ground state.", "The crystal's relaxation began in space group P2_1/c with 18 atoms in the primitive cell, and ended within 0.03 Å of the higher symmetry of space group Pbam."]}, "run_times": {"this_property": ["r²SCAN+SOC single point with band energies, 12 runs (18 atoms, 36 k-points): from 18 s (bands at 4 k-points) to 8.6 min (bands at 89 k-points) on 16 vCPUs, summing to 33 min.", "Gaussian-process model of a hybrid's correction to the bands, 3 runs: 2 s each on 4 vCPUs (Intel Xeon), summing to 6 s.", "HSE06+SOC single point with band energies, 3 runs (18 atoms, 20 k-points, light settings): from 6.2 min (bands at 9 k-points) to 16 min (bands at 12 k-points) on 16 vCPUs, summing to 38 min.", "BoltzTraP2, band interpolation and Boltzmann transport, 3 runs (18 atoms, 17 bands): from 34 s to 38 s (both of those: 607 irreducible k-points) on 4 vCPUs (AMD EPYC), summing to 1.8 min.", "BoltzTraP2, band interpolation and search for valleys (18 atoms, 17 bands, 260 irreducible k-points): 6 s on 4 vCPUs (AMD EPYC).", "Together these used 19 vCPU-hours."]}}